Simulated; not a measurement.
{"formula": "YZn12", "space_group": "I4/mmm", "property": "Raman spectrum", "method": {"name": "harmonic modes at Γ, from force constants by perturbation theory in r²SCAN", "program": "The DFT code, with our own scripts for the modes and their symmetries", "known_error": "In our tests on 8 metals, half of 23 measured Raman lines were met within 2.1%, but three were 13 to 15% off."}, "notes": ["The lines' areas aren't calculated.", "The k-points can move a metal's low modes far: in our tests a denser mesh raised one by half in one metal, and made a large imaginary one real in another."], "caution": "Some of these results are doubtful; see the notes after them.", "structure": {"cell": {"a": 8.755, "c": 5.123}, "sites": [["Y", "2a", 0, 0, 0], ["Zn", "8f", 0.25, 0.25, 0.25], ["Zn", "8i", 0.3548, 0, 0], ["Zn", "8j", 0.2817, 0.5, 0]], "relaxed_in": "r²SCAN", "starting_structure": "a measured one from the Crystallography Open Database"}, "values": {"lines_allowed_by_symmetry": 8, "strongest_line_cm-1": null, "strongest_line_percent_of_area": null, "strongest_line_efficiency_1e-9_per_cm_per_sr": null, "total_efficiency_1e-9_per_cm_per_sr": null, "lines": [{"frequency_cm-1": 74, "symmetry": "Eg", "kinetic_energy_and_motion": "Zn 100%"}, {"frequency_cm-1": 90, "symmetry": "B1g", "kinetic_energy_and_motion": "Zn 100%"}, {"frequency_cm-1": 134, "symmetry": "A1g", "kinetic_energy_and_motion": "Zn 100%"}, {"frequency_cm-1": 140, "symmetry": "B2g", "kinetic_energy_and_motion": "Zn 100%"}, {"frequency_cm-1": 141, "symmetry": "Eg", "kinetic_energy_and_motion": "Zn 100%"}, {"frequency_cm-1": 178, "symmetry": "B1g", "kinetic_energy_and_motion": "Zn 100%"}, {"frequency_cm-1": 181, "symmetry": "A1g", "kinetic_energy_and_motion": "Zn 100%"}, {"frequency_cm-1": 210, "symmetry": "B2g", "kinetic_energy_and_motion": "Zn 100%"}], "optical_modes_by_where_symmetry_allows_them": {"Raman": "2A1g + 2B1g + 2B2g + 2Eg", "infrared": "4A2u + 7Eu", "neither Raman nor infrared": "A1u + 2A2g + 2B1u + 3B2u"}}, "ground_state": {"method": "r²SCAN", "program": "dft", "energy_above_hull_meV_per_atom": 0, "magnetic_order": "none"}, "notes_on_the_results": {"notes": ["In r²SCAN the crystal has no gap, so any laser would be in resonance.", "A separate calculation of its harmonic spectrum, by frozen waves, found no imaginary mode at its own wavevectors."]}, "run_times": {"this_property": ["r²SCAN DFPT Γ-point phonons with their ground state (13 atoms, 500 k-points): 21 min on 16 vCPUs (AMD EPYC)."]}}